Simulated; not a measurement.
{"formula": "Zr2InN", "space_group": "P6_3/mmc", "property": "core-level shift in X-ray photoemission", "of": {"line": "Zr 3d", "reference": "zirconium, in space group 194"}, "method": {"name": "r²SCAN without spin–orbit coupling, with a core electron lifted to the Fermi level on one atom in a supercell of 72 atoms, and the valence electrons relaxed (ΔSCF). Our own script subtracts the reference crystal's result", "program": "VASP 6.6.1", "known_error": "In our tests on 43 lines of metals it missed the measured shifts by 0.3 eV on average, and Pd's and Pt's in intermetallics were about 0.6 too high."}, "notes": ["A positive shift is a higher binding energy than the reference's. The initial-state part is from the level's depth in the ground state, and the screening part is positive where the hole is screened less well than in the reference. Satellites, vibrations and surfaces are left out.", "The level's depth is from the crystal's own cell, and the screening part from two runs of the supercell with the same settings, with the hole and without. There the hole's atom is a species of its own, and the others may have softer PAW files.", "The reference was calculated at its measured structure."], "structure": {"cell": {"a": 3.29, "c": 14.915}, "sites": [["Zr", "4f", "1/3", "2/3", 0.5839], ["In", "2c", "1/3", "2/3", 0.25], ["N", "2a", 0, 0, 0]], "relaxed_in": "r²SCAN", "starting_structure": "a calculated one from the Materials Project"}, "values": {"binding_energy_from_the_fermi_level_eV": 179.27, "binding_energy_shift_eV": 0.47, "initial_state_part_eV": 0.38, "screening_part_eV": 0.1, "counted_from": "the Fermi level", "reference_counted_from": "the Fermi level"}, "ground_state": {"method": "r²SCAN", "program": "our DFT code", "energy_above_hull_meV_per_atom": 0, "magnetic_order": "none"}, "run_times": {"this_property": ["VASP, r²SCAN ground state with its core levels, 2 runs: 45 s (2 atoms, 5,733 k-points) and 77 s (8 atoms, 900 k-points) on 16 vCPUs (AMD EPYC).", "VASP, r²SCAN ΔSCF core-level binding energy from a ground state and a core-hole run, 2 runs (48 k-points): 9.2 min (36 atoms) and 23 min (72 atoms) on 16 vCPUs (AMD EPYC).", "Together these used 9.0 vCPU-hours.", "Its runs, timed or not, include those on its reference."]}}